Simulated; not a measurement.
{"formula": "LaCoAg", "space_group": "Pmma", "property": "plasma frequency and Fermi velocity", "method": {"name": "r²SCAN", "program": "The DFT code and BoltzTraP2 26.3.1", "known_error": "In our tests on 28 metals, its plasma frequencies missed the measured ones by 13% in the median and were mostly too high, most of all in the magnets Fe and FeSn, at 1.7 and 2.6 times the measured."}, "notes": ["BoltzTraP2 interpolated the bands from 600 irreducible k-points. The sums over the Fermi surface are at 300 K, without spin–orbit coupling. The plasma frequency is Drude's, unscreened. All electrons are taken to have one mean free path λ, which isn't calculated. Correlations that make electrons heavier are left out.", "These are the figures of the magnetic order that is given, and can change much with that order.", "The remaining notes are on the crystal's structure and ground state.", "r²SCAN puts the magnetic metals Cr, Fe and Co too low in energy beside many of their compounds, so one that has been made can seem unstable, most of all where that element is among its competing phases.", "r²SCAN can give a metal moments that are too large, or that the real one lacks, and can choose the wrong order."], "structure": {"cell": {"a": 4.217, "b": 4.087, "c": 7.941}, "sites": [["La", "2e", 0.25, 0, 0.2137], ["Co", "2f", 0.25, 0.5, 0.9439], ["Ag", "2f", 0.25, 0.5, 0.6081]], "relaxed_in": "r²SCAN", "starting_structure": "a calculated one from the Alexandria database"}, "values": {"plasma_frequency_eV": 2.36, "rms_fermi_velocity_1e5_m_per_s": 3.03, "resistivity_times_mean_free_path_1e-16_ohm_m2": 28.6, "lowest_plasma_frequency_eV": 2.14, "highest_plasma_frequency_eV": 2.64, "resistivity_times_mean_free_path_along_best_axis_1e-16_ohm_m2": 22.6, "resistivity_times_mean_free_path_along_worst_axis_1e-16_ohm_m2": 33.9}, "ground_state": {"method": "r²SCAN", "program": "dft", "energy_above_hull_meV_per_atom": 82, "magnetic_order": "antiferromagnetic"}, "notes_on_the_results": {"notes": ["The plasma frequency is 2.64 eV along c, 2.28 along a and 2.14 along b, with a root mean square of 2.36. On their own k-mesh, these sums have 0.53 states per eV and atom at the Fermi level.", "The resistivity times λ is 22.6 × 10⁻¹⁶ Ω m² along c, 32.2 along a and 33.9 along b, with a harmonic mean of 28.6.", "The remaining notes are on the crystal's structure and ground state.", "The crystal's relaxation began in space group Cmcm with 6 atoms in the primitive cell, and didn't keep that symmetry."]}, "run_times": {"this_property": ["r²SCAN single point with band energies, 6 runs (12 atoms, 336 k-points, spin-polarised): from 37 s (bands at 91 k-points) to 68 s (bands at 320 k-points) on 16 vCPUs (AMD EPYC), summing to 5.1 min.", "BoltzTraP2, band interpolation and Boltzmann transport, 3 runs (12 atoms, 18 bands): from 5 s (600 irreducible k-points) to 8 s (91 irreducible k-points) on 4 vCPUs (AMD EPYC), summing to 20 s.", "Together these used 83 vCPU-minutes."]}}